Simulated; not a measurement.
{"about": "The threshold displacement energy is the least kinetic energy that one atom of a crystal has to be given for a defect to be left behind. It decides which ions and electrons damage the crystal in plasma etching, ion implantation and electron microscopy, and it depends strongly on the direction of the kick.", "case": "In, bonded to 4 As, in InGaAs2 (CuAu-ordered zinc blende structure), kicked in one direction (random direction 2, along [−0.52 −0.3 1], 24° from pointing at a bonded neighbour)", "series": ["Displacing In, bonded to 4 As, in InGaAs2 (CuAu-ordered zinc blende structure), as the kick's direction (indexed in pseudo-cubic axes) changes", "Displacing an atom A, bonded to 4 Z, in crystals AXZ2 of the CuAu-ordered zinc blende structure, with the kick's direction fixed (random direction 2, along [−0.52 −0.3 1], 24° from pointing at a bonded neighbour), as the crystal changes"], "method": "Born–Oppenheimer molecular dynamics in r²SCAN, in VASP (plane waves to 300 eV, the PAW files In_d_GW, Ga, As, one mean-value k-point, no spin, and Gaussian smearing of 0.1 eV), in a cell of 144 atoms at the lattice constants of r²SCAN. One atom of the relaxed crystal is given the kick, and our own velocity Verlet integrator moves the atoms on VASP's forces. Friction on the half of the atoms that lie farthest from the kick stands in for the rest of the crystal. A trajectory ends once every atom is back on a site of its own element, though not necessarily its first one, or once the damage has stopped changing. What is left is then relaxed, and counts as damage if an atom is still out of place and the cell lies over 0.5 eV above the perfect one. The kick is raised in strides of 20%, or more while no atom gets far, and the first stride that leaves damage is halved. Where an atom first went over 1.8 bonds and came back, at under two thirds of the threshold, the kicks 9.5% on either side are tried too. This ordered crystal stands in for the alloy in chips, which is random.", "limits": "The nuclei are classical and start at rest, with no thermal or zero-point motion, which would blur the threshold. The electrons stay in their lowest state without spin, so excited states and doping play no part. The cell as a whole is neutral, though a vacancy and an interstitial in it can take opposite charges. Damage counts as lasting if it's still there at the end, however small the barrier to its healing, so much of it may not survive at room temperature. A stronger kick doesn't always leave more damage, and a narrow window of damage can be missed between the kicks that were tried, or below them.", "tests_of_the_method": "The cell's size, the friction and the rules for ending a trajectory were tested without DFT, on 180 thresholds in eight classical models of Si, diamond, SiC, GaN, CdTe, quartz and MgO, against longer runs in cells of about 4,000 atoms with no friction, and with the damage relaxed in both. Of the thresholds for any damage, 60% were the same and 86% within 20%, but 8% differed by over a factor of 1.5, and those for a vacancy and an interstitial did about as well. In the same models a search in steps of 9.5% found a lower window of damage in a tenth of the cases, a median 30% lower. The PAW files' errors at short range are from two free atoms' energy in r²SCAN, in VASP at 400 eV, less that with all electrons, in PySCF. Of 24 relaxed vacancy–interstitial pairs that were drawn at random (in Al2O3, AlN, GaAs, Ge, MgO, Si3N4, SiC, SiGe, SiO2), and run for 0.5 ps at about 250 K, 24 lasted. ", "lab_check": "In tetrahedral semiconductors this method passed its check against measurements. It sets r²SCAN's least threshold for a vacancy and an interstitial, over 10 to 16 directions, against one study's least threshold for each atom, as measured by irradiation with electrons: Si in Si, 10.4 against 12.9 eV (−19%, Loferski and Rappaport, Phys. Rev. 111, 432 (1958)); Ge in Ge, 9.52 against 14.5 eV (−34%, Loferski and Rappaport, Phys. Rev. 111, 432 (1958)); C in diamond, 31.1 against 35 eV (−11%, Phys. Rev. B 14, 3690 (1976)); C in SiC (3C), 18 against 21 eV (−14%, Limoge, C. R. Physique 9, 370 (2008)); As in GaAs, 10.4 against 10 eV (+4%, Barry et al., IEEE Trans. Nucl. Sci. 37, 1726 (1990)); P in InP, 10.4 against 8 eV (+30%, Massarani and Bourgoin, Phys. Rev. B 34, 2470 (1986)); Ga in GaN, 23.7 against 19 eV (+25%, IEEE Trans. Nucl. Sci. (2002)). The median error is 19%, against a pass mark of 25%. Of the 13 pairs whose measured values differ by a factor of 1.5 or more, 11 are in the right order, against a mark of 80%, and the error in their log ratios is 32% of those ratios' size, against a mark of 50%. Our rule for an empty site was changed after InP's first results had been seen. That is 7 of the 14 atoms that were planned, and the rest were left out for their cost and their little use in chips. Indium in InP wasn't among them, as its two measurements disagree (3 to 4 eV, and 6.7), but our 10.4 eV is at least 55% over both, and with 6.7 the pairs' order would just miss its mark. Our damage may be among any element and has to last only a picosecond or less, whereas a measurement is put down to one element, and sees only defects that last far longer.", "crystal_in_r²SCAN": {"name": "InGaAs2 (CuAu-ordered zinc blende structure)", "axes_in_which_directions_are_indexed_Å": {"a": [4.153, 4.153, 0.0], "b": [-4.153, 4.153, 0.0], "c": [0.0, 0.0, 5.921]}, "volume_per_atom_Å³": 25.53, "masses_Da": {"In": 114.82, "Ga": 69.72, "As": 74.92}, "shortest_distance_between_the_supercell's_images_Å": 17.2, "the_struck_atom's_bonds_Å": {"As": [2.62, 2.62, 2.62, 2.62]}, "the_struck_atom's_Bader_charge": 0.78, "mean_Bader_charges": {"In": 0.78, "Ga": 0.68, "As": -0.73}}, "direction": {"name": "random direction 2, along [−0.52 −0.3 1], 24° from pointing at a bonded neighbour", "unit_vector": [-0.129, -0.496, 0.859], "atoms_near_its_line": [{"element": "As", "ahead_Å": 0.34, "aside_Å": 2.6}, {"element": "As", "ahead_Å": 2.4, "aside_Å": 1.05}, {"element": "Ga", "ahead_Å": 3.3, "aside_Å": 2.54}, {"element": "Ga", "ahead_Å": 3.84, "aside_Å": 1.62}]}, "threshold_displacement_energy_in_r²SCAN": {"for_any_lasting_damage": {"eV": 16.4, "between_eV": [15.7, 17.2]}, "for_a_vacancy_and_an_interstitial": {"eV": 16.4, "between_eV": [15.7, 17.2]}, "about": "Each is the middle of the two kicks that it lies between. The second needs an empty site: one that is left over when as many sites as possible are each given an atom of their own, within 0.8 of their shortest bond, or 0.65 for an atom of another element that has a nearer site. The second is usually sought up to three times the first, or 153 eV. The first also counts switched bonds and swapped atoms, if they cost over 0.5 eV. Either counts damage among any of the crystal's elements, and not only the struck one."}, "kicks_tried_in_r²SCAN": [{"kick_eV": 6.91, "outcome": "no damage: the crystal healed", "farthest_move_of_the_struck_atom_Å": 1.91, "most_kinetic_energy_of_another_atom_eV": 3.2, "fs": 357, "steps": 60, "drift_in_energy_as_percent_of_the_kick": 1.1}, {"kick_eV": 8.29, "outcome": "no damage: the crystal healed", "farthest_move_of_the_struck_atom_Å": 2.27, "most_kinetic_energy_of_another_atom_eV": 3.9, "fs": 443, "steps": 74, "drift_in_energy_as_percent_of_the_kick": 1.2}, {"kick_eV": 9.95, "outcome": "no damage: the crystal healed", "farthest_move_of_the_struck_atom_Å": 2.57, "most_kinetic_energy_of_another_atom_eV": 4.7, "fs": 550, "steps": 90, "drift_in_energy_as_percent_of_the_kick": 1.3}, {"kick_eV": 11.9, "outcome": "no damage: the crystal healed", "farthest_move_of_the_struck_atom_Å": 2.85, "most_kinetic_energy_of_another_atom_eV": 5.7, "fs": 636, "steps": 105, "drift_in_energy_as_percent_of_the_kick": -0.1}, {"kick_eV": 14.3, "outcome": "no damage: the crystal healed", "farthest_move_of_the_struck_atom_Å": 3.14, "most_kinetic_energy_of_another_atom_eV": 6.8, "fs": 653, "steps": 110, "drift_in_energy_as_percent_of_the_kick": 1.4}, {"kick_eV": 15.7, "outcome": "no damage: the crystal healed", "farthest_move_of_the_struck_atom_Å": 3.27, "most_kinetic_energy_of_another_atom_eV": 7.5, "fs": 579, "steps": 100, "drift_in_energy_as_percent_of_the_kick": 0.5}, {"kick_eV": 17.2, "outcome": "damage (empty sites: 1 As; atoms between sites or sharing one: 1 As and 1 Ga and 1 In)", "farthest_move_of_the_struck_atom_Å": 3.38, "most_kinetic_energy_of_another_atom_eV": 8.1, "stored_energy_eV": 5.08, "fs": 1083, "steps": 167, "drift_in_energy_as_percent_of_the_kick": 0.1}], "course_of_the_weakest_damaging_kick_in_r²SCAN": {"kick_eV": 17.2, "columns": ["fs", "the struck atom's distance from its site, Å", "its kinetic energy, eV", "the cell's potential energy, eV"], "rows": [[7.21, 0.38, 16.35, 0.84], [11.55, 0.61, 14.74, 2.35], [16.17, 0.83, 12.04, 4.59], [24.32, 1.15, 7.18, 5.99], [33.14, 1.4, 5.39, 3.87], [50.62, 1.84, 4.41, 4.77], [73.37, 2.4, 3.36, 8.21], [115.82, 3.09, 0.77, 12.07], [167.99, 3.36, 0.48, 12.19], [250.49, 3.2, 0.31, 13.58], [377.99, 2.24, 0.77, 10.14], [557.99, 0.69, 0.95, 9.74], [835.49, 0.9, 0.09, 9.32]], "highest_potential_energy": {"eV": 13.95, "as_percent_of_the_kick": 81, "fs": 220.5, "the_struck_atom's_distance_from_its_site_Å": 3.32}, "most_kinetic_energy_of_another_atom": {"element": "As", "eV": 8.14, "fs": 38.1}, "closest_approaches_Å": {"As–As": 2.21, "As–Ga": 2.25, "As–In": 1.89, "Ga–Ga": 3.41, "Ga–In": 2.4, "In–In": 2.69}, "error_of_the_PAW_files_for_two_free_atoms_that_close_as_percent_of_the_kick": {"As–In": -0.1}}, "what_it_leaves_in_r²SCAN": {"kick_eV": 17.2, "the_struck_atom_ends": "on its own site, 0.6 Å from its start", "empty_sites": [{"element": "As", "from_the_struck_atom's_site_Å": 2.62}], "atoms_out_of_place": 3, "those_atoms": [{"atom": "another As (number 118)", "moved_Å": 4.25, "nearest_site": "Ga", "from_that_site_Å": 1.48, "from_the_nearest_empty_site_or_its_periodic_image_Å": 4.25, "shares_that_site_with_number": 109, "neighbours_Å": [["Ga", 2.34], ["As", 2.44], ["As", 2.44], ["In", 3.12]]}, {"atom": "another In (number 116)", "moved_Å": 1.02, "nearest_site": "In", "from_that_site_Å": 1.02, "from_the_nearest_empty_site_or_its_periodic_image_Å": 1.8, "neighbours_Å": [["As", 2.69], ["As", 2.7], ["Ga", 2.95], ["As", 2.97], ["In", 3.19]]}, {"atom": "another Ga (number 109)", "moved_Å": 0.97, "nearest_site": "Ga", "from_that_site_Å": 0.97, "from_the_nearest_empty_site_or_its_periodic_image_Å": 5.75, "shares_that_site_with_number": 118, "neighbours_Å": [["As", 2.34], ["As", 2.36], ["As", 2.4]]}], "atoms_that_took_a_like_atom's_site": 0, "stored_energy_eV": 5.08, "stored_as_percent_of_the_kick": 30}, "energies_by_method": {"about": "Single points in VASP, without spin, on the r²SCAN structures from the kick of 17.2 eV, each less the perfect cell's energy in the same method. They show how far the methods agree on the energies behind the threshold, and aren't thresholds themselves.", "potential_energy_of_its_highest_frame": {"r²SCAN": {"eV": 13.95}, "PBEsol": {"eV": 12.4, "percent_over_r²SCAN": -11.1}, "RPBE": {"eV": 12.92, "percent_over_r²SCAN": -7.4}, "HSE06": {"eV": 14.21, "percent_over_r²SCAN": 1.9}, "with_other_settings": {"r²SCAN on four k-points": {"eV": 13.87, "percent_over_r²SCAN": -0.6}, "r²SCAN at 500 eV, with the PAW files In_d_GW, Ga_d_GW, As_GW": {"eV": 13.97, "percent_over_r²SCAN": 0.1}}, "the_methods_agree_on_its_sign": true}, "energy_stored_in_the_relaxed_damage": {"r²SCAN": {"eV": 5.08}, "PBEsol": {"eV": 4.42, "percent_over_r²SCAN": -13.1}, "RPBE": {"eV": 4.36, "percent_over_r²SCAN": -14.3}, "HSE06": {"eV": 5.27, "percent_over_r²SCAN": 3.7}, "with_other_settings": {"r²SCAN on four k-points": {"eV": 5.04, "percent_over_r²SCAN": -0.9}, "r²SCAN at 500 eV, with the PAW files In_d_GW, Ga_d_GW, As_GW": {"eV": 5.08, "percent_over_r²SCAN": 0.0}}, "the_methods_agree_on_its_sign": true}, "spin": "In r²SCAN, a start from parallel moments on the atoms around the damage finds no lower state with spin."}, "projectiles_from_r²SCAN's_threshold_for_any_damage": {"about": "The least energy with which each could hand a free atom of this element 16.4 eV, in one head-on collision. These aren't a real ion's thresholds: it loses energy on its way in and pushes on several atoms at once, but in a compound can hand on more by way of another element's atom.", "ions_eV": {"H": 475.0, "He": 126.0, "B": 52.1, "F": 33.7, "Ar": 21.4, "As": 17.2, "Xe": 16.5}, "electron_keV": 556.0}, "structures": {"about": "Lengths are in Å, positions are Cartesian, and atoms are counted from 0.", "primitive_cell": {"symbols": ["In", "Ga", "As", "As"], "cell": [[4.1531, 0.0, 0.0], [0.0, 4.1531, 0.0], [0.0, 0.0, 5.9211]], "positions": [[0.0, 0.0, 0.0], [2.0765, 2.0765, 2.9606], [0.0, 2.0765, 1.5979], [2.0765, 0.0, 4.3232]]}, "struck_atom_of_the_primitive_cell": 0, "supercell_in_primitive_vectors": [[3, 0, 2], [0, 3, 2], [-3, 0, 2]], "struck_atom_of_the_supercell": {"number": 0, "starts_at": [-8.306, 0.0, 11.842]}, "supercell_after_the_kick_of_17.2_eV": {"symbols": ["In", "Ga", "As", "As", "In", "Ga", "As", "As", "In", "Ga", "As", "As", "In", "Ga", "As", "As", "In", "Ga", "As", "As", "In", "Ga", "As", "As", "In", "Ga", "As", "As", "In", "Ga", "As", "As", "In", "Ga", "As", "As", "In", "Ga", "As", "As", "In", "Ga", "As", "As", "In", "Ga", "As", "As", "In", "Ga", "As", "As", "In", "Ga", "As", "As", "In", "Ga", "As", "As", "In", "Ga", "As", "As", "In", "Ga", "As", "As", "In", "Ga", "As", "As", "In", "Ga", "As", "As", "In", "Ga", "As", "As", "In", "Ga", "As", "As", "In", "Ga", "As", "As", "In", "Ga", "As", "As", "In", "Ga", "As", "As", "In", "Ga", "As", "As", "In", "Ga", "As", "As", "In", "Ga", "As", "As", "In", "Ga", "As", "As", "In", "Ga", "As", "As", "In", "Ga", "As", "As", "In", "Ga", "As", "As", "In", "Ga", "As", "As", "In", "Ga", "As", "As", "In", "Ga", "As", "As", "In", "Ga", "As", "As", "In", "Ga", "As", "As"], "cell": [[12.4592, 0.0, 11.8422], [0.0, 12.4592, 11.8422], [-12.4592, 0.0, 11.8422]], "positions": [[-7.97, -0.34, 12.23], [-6.23, 2.2, 14.83], [-8.27, 2.02, 13.43], [-6.22, 0.14, 16.15], [-8.29, 4.1, 11.81], [-6.25, 6.23, 14.8], [-8.29, 6.2, 13.41], [-6.21, 4.22, 16.21], [-8.29, 4.19, 17.8], [-6.32, 6.36, 20.89], [-8.32, 6.27, 19.41], [-6.23, 4.19, 22.13], [-8.34, 8.34, 17.8], [-6.26, 10.36, 20.83], [-8.32, 10.4, 19.41], [-6.55, 8.42, 22.36], [-4.14, -0.05, 5.95], [-2.01, 2.04, 8.87], [-4.11, 2.0, 7.58], [-2.0, 0.0, 10.24], [-4.09, 0.04, 11.79], [-2.1, 2.11, 14.82], [-4.16, 2.1, 13.43], [-2.07, 0.02, 16.17], [-4.15, 0.03, 17.75], [-2.03, 2.04, 20.69], [-4.15, 2.09, 19.38], [-2.03, -0.04, 22.04], [-4.14, 4.15, 11.81], [-2.17, 6.22, 14.83], [-4.2, 6.21, 13.42], [-2.09, 4.16, 16.23], [-4.16, 4.21, 17.84], [-2.1, 6.24, 20.75], [-4.23, 6.27, 19.47], [-2.01, 4.12, 22.05], [-4.2, 8.28, 11.82], [-2.16, 10.36, 14.81], [-4.2, 10.35, 13.42], [-2.16, 8.3, 16.19], [-4.2, 8.3, 17.81], [-2.09, 10.37, 20.74], [-4.19, 10.36, 19.42], [-2.14, 8.3, 22.13], [-4.29, 8.38, 23.68], [-2.04, 10.4, 26.64], [-4.08, 10.44, 25.26], [-2.11, 8.3, 27.98], [0.07, -0.03, -0.05], [2.12, 2.02, 2.95], [0.03, 2.04, 1.58], [2.13, -0.16, 4.15], [0.08, -0.06, 5.85], [2.1, 2.1, 8.91], [0.07, 2.04, 7.48], [2.07, 0.04, 10.29], [0.02, 0.02, 11.9], [2.07, 2.07, 14.81], [-0.02, 2.11, 13.46], [2.1, -0.01, 16.16], [0.01, 0.0, 17.75], [2.18, 2.0, 20.8], [0.09, 2.03, 19.4], [2.3, -0.07, 22.27], [0.08, 4.15, 5.94], [2.08, 6.27, 8.95], [0.01, 6.24, 7.53], [2.1, 4.18, 10.31], [-0.04, 4.16, 11.82], [1.84, 6.23, 14.77], [-0.18, 6.25, 13.4], [2.07, 4.16, 16.13], [0.03, 4.12, 17.8], [2.08, 6.23, 20.69], [-0.02, 6.22, 19.37], [2.1, 4.15, 22.06], [0.04, 4.13, 23.68], [2.14, 6.21, 26.65], [0.1, 6.22, 25.27], [2.13, 4.12, 28.0], [-0.12, 8.31, 11.76], [2.01, 10.17, 14.53], [-0.16, 10.36, 13.38], [1.95, 8.3, 16.16], [-0.09, 8.31, 17.79], [2.03, 10.43, 20.78], [-0.02, 10.39, 19.38], [2.05, 8.31, 22.08], [-0.03, 8.31, 23.69], [2.1, 10.37, 26.65], [0.03, 10.38, 25.29], [2.07, 8.29, 28.01], [-0.02, 8.31, 29.61], [2.06, 10.41, 32.62], [0.01, 10.39, 31.19], [2.05, 8.36, 33.99], [4.13, 0.04, 5.86], [6.23, 2.1, 8.9], [4.16, 2.09, 7.52], [6.25, 0.02, 10.25], [4.17, 0.02, 11.85], [6.29, 1.78, 14.76], [4.18, 2.1, 13.47], [6.23, -0.18, 16.19], [4.16, 0.0, 17.79], [6.22, 2.08, 20.73], [4.18, 2.14, 19.32], [6.24, 0.02, 22.11], [4.19, 4.24, 11.93], [6.89, 5.52, 14.8], [3.83, 6.54, 13.34], [6.42, 3.68, 16.27], [4.2, 4.24, 17.66], [6.2, 6.25, 20.67], [4.15, 6.31, 19.28], [6.24, 4.18, 22.05], [3.66, 9.04, 12.35], [6.11, 10.89, 14.33], [5.01, 6.74, 15.46], [5.92, 8.94, 16.01], [3.98, 8.52, 17.82], [6.21, 10.41, 20.72], [4.09, 10.52, 19.44], [6.2, 8.31, 22.05], [4.13, 8.29, 23.67], [6.2, 10.27, 26.64], [4.15, 10.37, 25.26], [6.19, 8.26, 28.04], [8.36, -0.06, 11.81], [10.43, 2.04, 14.8], [8.36, 2.0, 13.42], [10.39, -0.03, 16.18], [8.38, 4.04, 11.77], [10.55, 6.2, 14.82], [8.6, 6.17, 13.3], [10.46, 4.12, 16.17], [8.46, 4.06, 17.86], [10.33, 6.24, 20.62], [8.23, 6.28, 19.22], [10.37, 4.16, 22.01], [8.12, 8.38, 17.55], [10.35, 10.36, 20.65], [8.25, 10.37, 19.29], [10.29, 8.29, 22.0]]}}, "run_times": ["r²SCAN relaxation of the crystal's own cell in VASP (4 atoms): 435 s on 16 vCPUs (Intel Xeon).", "r²SCAN relaxation in VASP (144 atoms): 983 s on 32 vCPUs (AMD EPYC).", "a leg of a r²SCAN trajectory in VASP, 27 runs (144 atoms): 485 to 4,279 s each on 32 vCPUs (AMD EPYC, Intel Xeon).", "r²SCAN relaxation after a trajectory, in VASP (144 atoms): 2,757 s on 32 vCPUs (AMD EPYC).", "single points in VASP (r²SCAN, PBEsol, RPBE), 3 runs (144 atoms): 437 to 611 s each on 32 vCPUs (AMD EPYC, Intel Xeon).", "single point in VASP (r²SCAN), 7 runs (144 atoms): 594 to 1,579 s each on 32 vCPUs (AMD EPYC, Intel Xeon).", "single points in VASP (r²SCAN, HSE06), 3 runs (144 atoms): 7,259 to 8,226 s each on 32 vCPUs (AMD EPYC).", "r²SCAN single point in VASP, with Bader's charges by critic2 (144 atoms): 457 s on 32 vCPUs (Intel Xeon)."]}